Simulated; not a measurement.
{"formula": "Ag2Te", "space_group": "P-3m1", "property": "relaxed structure and formation energy", "method": {"name": "r²SCAN+rVV10", "program": "dft", "known_error": "On layered crystals in our tests, it missed measured formation enthalpies by 0.08 eV per atom and volumes by 1.9% on average. Its competing phases and elements may have used any of our builds. Put on one zero, their energies agreed within 0.13 meV per atom in nine of ten, but about one magnetic run in fifty ended in another state."}, "notes": ["The hull is built from a list of measured and predicted phases of these elements, in the same method. Most of those were relaxed by a learned potential and then loosely by DFT, which in a few left the potential's cell as it was.", "In our tests the cohesive energies of 22 transition metals missed by 0.4 eV per atom on average, and a compound carries its elements' errors in proportion.", "A label such as Ag1 counts that element's sites, in the structure's order.", "The formation energy is relative to fcc Ag and trigonal Te.", "r²SCAN+rVV10 puts Cu's and Ag's filled d levels too high, so such a compound's gap is typically 0.6 to 1.1 eV too narrow, and can close.", "With spin–orbit coupling a gap in r²SCAN+rVV10 is usually too narrow, so it needn't be nearer the real one than the gap without."], "caution": "Some of these results are doubtful; see the notes after them.", "values": {"formation_energy_eV_per_atom": -0.066, "energy_above_hull_meV_per_atom": 15, "cohesive_energy_eV_per_atom": 3.01, "band_gap_eV": 0.11, "gap_is_direct": true, "least_direct_gap_eV": 0.11, "density_g_per_cm3": 8.07, "volume_Å3_per_atom": 23.54, "magnetic_order": "none", "formation_energy_with_spin_orbit_eV_per_atom": -0.062, "band_gap_with_spin_orbit_eV": 0.0, "states_at_fermi_level_with_spin_orbit_per_eV_per_atom": 0.003, "dimensions_of_bonding": 2, "is_polar": false, "nearest_neighbours_Å": {"Ag–Te": 2.8}, "neighbours": {"Ag1": "3 Te at 2.80 Å and 4 Ag (3 at 2.87 and 1 at 3.08 Å)", "Ag2": "4 Te (1 at 2.84 and 3 at 3.18 Å) and 6 Ag (3 at 2.87 and 3 at 2.96 Å) [AgTe₄ tetrahedron, uneven bonds, angles 95 to 121°]", "Te": "7 Ag (3 at 2.80, 1 at 2.84 and 3 at 3.18 Å)"}, "lowest_mixture_of_other_formulas": [{"formula": "AgTe", "space_group": "Pnma", "share_of_atoms": 0.667, "formation_energy_eV_per_atom": -0.053, "structure_is_from": "the Materials Project"}, {"formula": "Ag", "share_of_atoms": 0.333}], "energy_above_that_mixture_meV_per_atom": -31}, "measured": ["Measured on Ag2Te (P21/c): band gap 0.06 eV.", "Measured on Ag2Te (P21/c): band gap 0.01 eV (absorption derived from THz-to-UV reflectivity).", "Measured on Ag2Te (P21/c): cohesive energy 2.82 eV per atom (heats of formation).", "Measured on Ag2Te (hessite, III, monoclinic, P21/c): density 8.405 g/cm³ (298 K, X-ray density).", "Measured on Ag2Te (hessite, P21/c): density 8.5 g/cm³.", "Measured on Ag2Te (hessite, P21/c): density 8.4 g/cm³ (calculated from X-ray cell).", "Measured on Ag2Te (P21/c): formation enthalpy -37.3 kJ/mol.", "Measured on Ag2Te (P21/c): formation enthalpy -37.2 kJ/mol (298 K).", "Measured on Ag2Te (monoclinic, P21/c): formation enthalpy -36 kJ/mol (298 K).", "Measured on Ag2Te (P21/c): volume 22.58 Å³/atom (295 K, diffraction).", "Measured on Ag2Te (P21/c): volume 22.61 Å³/atom (diffraction)."], "structure": {"cell": {"a": 4.694, "c": 7.403}, "sites": [["Ag", "2c", 0, 0, 0.2078], ["Ag", "2d", "1/3", "2/3", 0.0799], ["Te", "2d", "1/3", "2/3", 0.6963]], "relaxed_in": "r²SCAN+rVV10", "before_relaxation": {"source": "a calculated one from the Alexandria database", "space_group": "C2/m", "cell": {"a": 8.335, "b": 4.706, "c": 7.765, "beta": 90.74}, "sites": [["Ag", "4i", 0.0056, 0, 0.2923], ["Ag", "4i", 0.336, 0, 0.4238], ["Te", "4i", 0.324, 0, 0.7926]]}}, "notes_on_the_results": {"notes": ["DFT reaches this structure both by itself and after a learned potential has taken the relaxation's first steps. No distortion of lower symmetry was looked for, except any that an order of spins or orbitals brings, so the crystal may be unstable against one.", "The values with spin–orbit coupling rest on a further run, with no atom moved. All the others leave it out. The states at the Fermi level that it has with the coupling are averaged over about 0.1 eV, and the mesh of k-points doesn't resolve so few.", "With a gap as narrow as this crystal's, r²SCAN+rVV10 can put the wrong valley lowest, as it does in Ge.", "The crystal's relaxation began in space group C2/m with 6 atoms in the primitive cell, and ended within 0.03 Å of the higher symmetry of space group P-3m1.", "Through its 3 Te, Ag1 shares edges with 3 Ag, and corners with 12 Ag (Ag–Te–Ag 75 to 134°). Through its 4 Te, Ag2 shares edges with 6 Ag, and corners with 12 Ag (Ag–Te–Ag 75 to 134°).", "The strongest bonds, judged by their lengths, form layers, and the shortest contact between those is Te–Te at 3.97 Å.", "The crystal lies 15 meV per atom above another structure of this formula, a measured one (COD 2001429) in space group P2_1/c. That structure has a formation energy of −0.081 eV per atom and 22.6 Å³ per atom, and is listed with 12 atoms in its primitive cell. On its own mesh of k-points, that structure's gap is zero in r²SCAN+rVV10.", "No moments survive from a start with parallel spins.", "The band gap is direct, at Γ.", "With spin–orbit coupling any gap is at most 0.04 eV."]}, "run_times": {"relaxation_and_ground_state": ["The learned potential PET-MAD, first guess at the structure, which DFT may not use (6 atoms): 12 s on 4 vCPUs (AMD EPYC).", "r²SCAN+rVV10 single point, 6 runs (6 atoms): from 7 s (96 k-points, light settings) to 17 s (384 k-points) on 4 vCPUs (AMD EPYC), summing to 61 s.", "r²SCAN+rVV10 relaxation, 3 runs (6 atoms): from 8 s (300 k-points, 2 steps) to 18 s (300 k-points, 7 steps) on 16 vCPUs (AMD EPYC), summing to 39 s.", "r²SCAN+rVV10 relaxation, 2 runs (6 atoms): 14 s (96 k-points, 5 steps) and 14 s (108 k-points, 4 steps) on 4 vCPUs (AMD EPYC).", "r²SCAN+rVV10 single point with band energies (6 atoms, 180 k-points, bands at 216 k-points): 8 s on 16 vCPUs (AMD EPYC).", "r²SCAN+rVV10 single point with band energies (6 atoms, 180 k-points, bands at 23 k-points): 12 s on 4 vCPUs (AMD EPYC).", "r²SCAN+rVV10+SOC single point with band energies (6 atoms, 96 k-points, bands at 10 k-points): 8 s on 16 vCPUs (AMD EPYC).", "r²SCAN+rVV10+SOC single point with density of states (6 atoms, 144 k-points, 1,152-point k-mesh for the density of states): 95 s on 16 vCPUs (AMD EPYC).", "Together these used 48 vCPU-minutes."]}}